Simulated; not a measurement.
{"formula": "VRu2P", "space_group": "Cmcm", "property": "relaxed structure and formation energy", "method": {"name": "r²SCAN", "program": "dft", "known_error": "On magnetic metals in our tests, it missed measured formation enthalpies by 0.08 eV per atom and volumes by 2% on average. Its competing phases and elements may have used any of our builds. Put on one zero, their energies agreed within 0.13 meV per atom in nine of ten, but about one magnetic run in fifty ended in another state."}, "notes": ["A learned potential took the relaxation's first steps, and DFT finished it. No distortion of lower symmetry was looked for, except any that an order of spins or orbitals brings, so the crystal may be unstable against one.", "The hull is built from a list of measured and predicted phases of these elements, in the same method. Most of those were relaxed by a learned potential and then loosely by DFT, which in a few left the potential's cell as it was.", "In our tests the cohesive energies of 22 transition metals missed by 0.4 eV per atom on average, and a compound carries its elements' errors in proportion.", "The states at the Fermi level are averaged over about 0.1 eV.", "The formation energy is relative to bcc V, hcp Ru and black P (measured enthalpies usually start from red P or else from white P, which lies higher).", "Our list of phases has no other structure of this formula, so none was compared.", "r²SCAN can give a metal moments that are too large, or that the real one lacks, and can choose the wrong order."], "values": {"formation_energy_eV_per_atom": -0.506, "energy_above_hull_meV_per_atom": 98, "cohesive_energy_eV_per_atom": 5.67, "band_gap_eV": 0.0, "states_at_fermi_level_per_eV_per_atom": 0.59, "unenhanced_sommerfeld_coefficient_mJ_per_K2_per_mol_of_atoms": 1.39, "density_g_per_cm3": 9.02, "volume_Å3_per_atom": 13.07, "magnetic_order": "antiferromagnetic", "kind_of_order_is_decided_in_this_method": true, "net_moment_μB_per_formula_unit": 0.0, "dimensions_of_bonding": 3, "is_polar": false, "nearest_neighbours_Å": {"Ru–P": 2.37, "V–Ru": 2.63}, "neighbours": {"V": "8 Ru (4 at 2.63 and 4 at 2.73 Å), 3 P (2 at 2.67 and 1 at 2.93 Å) and 2 V at 2.90 Å", "Ru": "3 P (1 at 2.37 and 2 at 2.40 Å), 4 V (2 at 2.63 and 2 at 2.73 Å) and 6 Ru at 2.79 to 2.92 Å", "P": "6 Ru (2 at 2.37 and 4 at 2.40 Å) and 3 V (2 at 2.67 and 1 at 2.93 Å)"}, "lowest_mixture_of_other_formulas": [{"formula": "V2Ru5P", "space_group": "Pbam", "share_of_atoms": 0.4, "formation_energy_eV_per_atom": -0.419, "structure_is_by_analogy": true}, {"formula": "VRu3P2", "space_group": "Pmc2_1", "share_of_atoms": 0.3, "formation_energy_eV_per_atom": -0.66, "structure_is_from": "Alexandria"}, {"formula": "VRuP", "space_group": "Pnma", "share_of_atoms": 0.3, "formation_energy_eV_per_atom": -0.798, "structure_is_by_analogy": true}], "energy_above_that_mixture_meV_per_atom": 98}, "structure": {"cell": {"a": 2.898, "b": 10.348, "c": 6.973}, "sites": [["V", "4c", 0, 0.0296, 0.25], ["Ru", "8f", 0, 0.3686, 0.0446], ["P", "4c", 0, 0.7461, 0.25]], "relaxed_in": "r²SCAN", "before_relaxation": {"source": "a calculated one from the Alexandria database", "space_group": "Cmcm", "cell": {"a": 2.907, "b": 10.379, "c": 7.022}, "sites": [["V", "4c", 0, 0.0332, 0.25], ["Ru", "8f", 0, 0.3701, 0.0479], ["P", "4c", 0, 0.7447, 0.25]]}}, "notes_on_the_results": {"notes": ["Through its 3 P, V shares edges with 2 Ru, and corners with 6 V (V–P–V 66 to 147°) and 14 Ru. Through its 3 P, Ru shares edges with 1 V and 3 Ru, and corners with 7 V and 9 Ru (Ru–P–Ru 74 to 141°)."]}, "run_times": {"relaxation_and_ground_state": ["The learned potential PET-OMat, first guess at the structure, which DFT may not use (8 atoms): 8 s on 4 vCPUs (Intel Xeon).", "r²SCAN single point, 7 runs (8 atoms): from 9 s (432 k-points, light settings) to 28 s (432 k-points, spin-polarised, light settings) on 4 vCPUs (Intel Xeon), summing to 2.3 min.", "r²SCAN single point, 12 runs (spin-polarised): from 7 s (16 atoms, 216 k-points, light settings) to 60 s (32 atoms, 120 k-points, light settings) on 16 vCPUs, summing to 5.0 min.", "r²SCAN relaxation, 2 runs (432 k-points, spin-polarised): 24 s (8 atoms, 6 steps) and 71 s (16 atoms, 4 steps) on 16 vCPUs (Intel Xeon).", "r²SCAN single point with band energies (16 atoms, 432 k-points, bands at 219 k-points, spin-polarised): 29 s on 16 vCPUs (Intel Xeon).", "Together these used 2.0 vCPU-hours."]}}